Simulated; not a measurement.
{"formula": "CrRh9Ir2", "space_group": "P4/mmm", "property": "relaxed structure and formation energy", "method": {"name": "r²SCAN", "program": "dft", "known_error": "On magnetic metals in our tests, it missed measured formation enthalpies by 0.08 eV per atom and volumes by 2% on average. Its competing phases and elements may have used any of our builds. Put on one zero, their energies agreed within 0.13 meV per atom in nine of ten, but about one magnetic run in fifty ended in another state."}, "notes": ["A learned potential took the relaxation's first steps, and DFT finished it. No distortion of lower symmetry was looked for, except any that an order of spins or orbitals brings, so the crystal may be unstable against one.", "The values with spin–orbit coupling rest on a further run, with no atom moved and the spins started along c. All the others leave it out.", "The hull is built from a list of measured and predicted phases of these elements, in the same method. Most of those were relaxed by a learned potential and then loosely by DFT, which in a few left the potential's cell as it was.", "In our tests the cohesive energies of 22 transition metals missed by 0.4 eV per atom on average, and a compound carries its elements' errors in proportion.", "The states at the Fermi level are averaged over about 0.1 eV.", "A label such as Rh1 counts that element's sites, in the structure's order.", "The formation energy is relative to antiferromagnetic bcc Cr, fcc Rh and fcc Ir.", "Our list of phases has no other structure of this formula, so none was compared.", "r²SCAN puts the magnetic metals Cr, Fe and Co too low in energy beside many of their compounds, so one that has been made can seem unstable, most of all where that element is among its competing phases. In our tests, the formation energies of CoSb, Co₂P, Zr₂Co, HfCo₂, FeGe, FeSi and Cr₃Si lay about 0.1 to 0.2 eV per atom above measured ones, but those of Pt's alloys with Cr or Fe (CrPt₃, FePt, FePt₃ and Fe₃Pt) lay about as far below.", "r²SCAN can give a metal moments that are too large, or that the real one lacks, and can choose the wrong order."], "structure": {"cell": {"a": 3.8, "c": 11.424}, "sites": [["Cr", "1a", 0, 0, 0], ["Rh", "1c", 0.5, 0.5, 0], ["Rh", "2e", 0, 0.5, 0.5], ["Rh", "2h", 0.5, 0.5, 0.3324], ["Rh", "4i", 0, 0.5, 0.1655], ["Ir", "2g", 0, 0, 0.3336]], "relaxed_in": "r²SCAN", "before_relaxation": {"source": "a calculated one from the Alexandria database", "space_group": "P4/mmm", "cell": {"a": 3.833, "c": 11.506}, "sites": [["Cr", "1a", 0, 0, 0], ["Rh", "1c", 0.5, 0.5, 0], ["Rh", "2e", 0, 0.5, 0.5], ["Rh", "2h", 0.5, 0.5, 0.3319], ["Rh", "4i", 0, 0.5, 0.1638], ["Ir", "2g", 0, 0, 0.3337]]}}, "values": {"formation_energy_eV_per_atom": -0.051, "energy_above_hull_meV_per_atom": 22, "cohesive_energy_eV_per_atom": 5.61, "band_gap_eV": 0.0, "states_at_fermi_level_per_eV_per_atom": 1.04, "unenhanced_sommerfeld_coefficient_mJ_per_K2_per_mol_of_atoms": 2.45, "density_g_per_cm3": 13.72, "volume_Å3_per_atom": 13.74, "magnetic_order": "ferromagnetic", "kind_of_order_is_decided_in_this_method": true, "net_moment_μB_per_formula_unit": 1.31, "formation_energy_with_spin_orbit_eV_per_atom": -0.057, "band_gap_with_spin_orbit_eV": 0.0, "states_at_fermi_level_with_spin_orbit_per_eV_per_atom": 1.04, "dimensions_of_bonding": 3, "is_polar": false, "nearest_neighbours_Å": {"Cr–Rh": 2.68, "Rh–Rh": 2.68, "Rh–Ir": 2.69}, "neighbours": {"Cr": "12 Rh (8 at 2.68 and 4 at 2.69 Å) [cuboctahedron]", "Rh1": "8 Rh at 2.68 Å and 4 Cr at 2.69 Å [cuboctahedron]", "Rh2": "8 Rh (4 at 2.69 and 4 at 2.70 Å) and 4 Ir at 2.69 Å [cuboctahedron]", "Rh3": "4 Ir at 2.69 Å and 8 Rh (4 at 2.69 and 4 at 2.70 Å) [cuboctahedron]", "Rh4": "2 Cr at 2.68 Å, 8 Rh (2 at 2.68 and 6 at 2.69 Å) and 2 Ir at 2.70 Å [cuboctahedron]", "Ir": "12 Rh (8 at 2.69 and 4 at 2.70 Å) [cuboctahedron]"}, "shortest_distances_of_other_pairs_Å": {"Cr–Cr": 3.8, "Ir–Ir": 3.8, "Cr–Ir": 3.81}, "lowest_mixture_of_other_formulas": [{"formula": "Rh", "share_of_atoms": 0.667}, {"formula": "CrIr3", "space_group": "Pm-3m", "share_of_atoms": 0.222, "formation_energy_eV_per_atom": -0.249, "structure_is_from": "the Materials Project"}, {"formula": "CrRh3", "space_group": "Pm-3m", "share_of_atoms": 0.111, "formation_energy_eV_per_atom": -0.155, "structure_is_from": "the Materials Project"}], "energy_above_that_mixture_meV_per_atom": 22}, "run_times": {"relaxation_and_ground_state": ["The learned potential PET-OMat, first guess at the structure, which DFT may not use (12 atoms): 7 s on 4 vCPUs (Intel Xeon).", "r²SCAN single point, 3 runs (12 atoms): from 13 s (50 k-points, spin-polarised) to 24 s (256 k-points, spin-polarised, light settings) on 4 vCPUs (Intel Xeon), summing to 50 s.", "r²SCAN single point, 11 runs (spin-polarised): from 12 s (12 atoms, 484 k-points, light settings) to 1.8 min (48 atoms, 200 k-points) on 16 vCPUs, summing to 5.7 min.", "r²SCAN relaxation, 3 runs (spin-polarised): from 15 s (12 atoms, 256 k-points, 5 steps) to 2.1 min (24 atoms, 400 k-points, 4 steps) on 16 vCPUs, summing to 2.9 min.", "r²SCAN single point with band energies (12 atoms, 800 k-points, bands at 126 k-points, spin-polarised): 32 s on 16 vCPUs (AMD EPYC).", "r²SCAN single point with density of states (12 atoms, 128 k-points, 1,024-point k-mesh for the density of states, spin-polarised): 27 s on 16 vCPUs (Intel Xeon).", "r²SCAN+SOC single point with density of states (12 atoms, 128 k-points, 1,024-point k-mesh for the density of states): 40 s on 16 vCPUs (AMD EPYC).", "Together these used 2.8 vCPU-hours."]}}